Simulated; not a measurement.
{"formula": "Sc3AlO6", "space_group": "Cmc2_1", "property": "lattice thermal conductivity", "of": {"temperature_K": 600}, "method": {"name": "the phonons' Boltzmann equation with three-phonon, four-phonon and isotope scattering, and wave-like tunnelling between branches, on forces from r²SCAN", "program": "The DFT code, phono3py 4.13 and FourPhonon 1.3, with our own scripts for the force constants", "known_error": "In our test of r²SCAN near 300 K on 7 crystals with such strongly damped phonons, it was typically a factor of 1.4 from the measured value, and mostly too low."}, "notes": ["The crystal is taken as perfectly ordered, and any mixing of its elements on one kind of site, as in a solid solution, would usually lower the conductivity, and greatly if their masses differ widely.", "The conductivity is a mean over directions, for the perfect lattice as it is at 0 K, whether or not that survives to this temperature.", "The force constants were fitted to the forces in 70 randomly displaced supercells, with Born charges found by perturbation theory with r²SCAN.", "The strongest bonds set the cubic forces' share, which says little of a loosely held atom.", "The carriers' medians are weighted by the heat that each mode carries, and that of the free path needn't be the product of the other two. These medians follow whichever modes still carry the heat, so more scattering can raise them.", "Branches are counted from the lowest at each wavevector.", "The phonons' mesh has 270 wavevectors, and a listed mode's share of the heat is that of all its equivalent wavevectors together. The modes nearest Γ also stand for the longer waves that the mesh misses, so their shares, and those of the lowest frequencies, depend on the mesh.", "Tunnelling between branches is in the conductivity, and is left out of the shares of the heat and of the medians.", "An element's sites are numbered in the order in which the structure lists them.", "Wavevectors q are in the reciprocal axes of the conventional cell. After ≡ comes the shortest equivalent one.", "The remaining notes are on the crystal's structure and ground state.", "The gap in r²SCAN is typically 20 to 30% too narrow, by our tests."], "caution": "Some of these results are doubtful; see the notes after them.", "values": {"conductivity_W_per_m_K": 2.8, "conductivity_by_axis_W_per_m_K": {"a": 2.9, "b": 2.2, "c": 3.5}, "isotopically_pure_conductivity_W_per_m_K": 2.8, "conductivity_in_100_nm_grains_W_per_m_K": 2.6, "conductivity_by_axis_within_one_100_nm_grain_W_per_m_K": {"a": 2.7, "b": 2.1, "c": 3.2}, "frequency_below_which_heat_is_carried_in_100_nm_grains_cm-1": {"50%": 103, "90%": 384}, "percent_of_heat_by_the_lowest_three_branches_in_100_nm_grains": 67, "lattice_thermal_diffusivity_mm2_per_s": 0.82, "isochoric_heat_capacity_MJ_per_m3_K": 3.48, "heat_carriers": {"median_free_path_nm": 6.6, "median_speed_km_per_s": 4.1, "median_lifetime_ps": 1.4, "percent_of_heat_capacity_that_carries_half_the_heat": 0.65}, "frequency_below_which_heat_is_carried_cm-1": {"50%": 93, "90%": 352}, "percent_of_heat_by_frequency_cm-1": {"0 to 50": 10, "50 to 100": 42, "100 to 150": 20, "150 to 200": 7, "200 to 250": 4, "250 to 300": 3, "300 to 350": 2, "350 to 400": 2, "400 to 450": 2, "450 to 500": 2, "over 500": 5}, "percent_of_heat_by_branch": {"1": 16, "2": 33, "3": 21, "4": 5, "5": 2, "6": 1, "7 to 60": 23}, "modes_that_carry_the_most_heat": [{"branch": 3, "at": "q = (0, 0, 1/9)", "equivalent_wavevectors": 2, "frequency_cm-1": 73, "speed_km_per_s": 9.8, "lifetime_ps": 4.4, "percent_of_heat": 5.0}, {"branch": 2, "at": "q = (1/5, 0, 1/9)", "equivalent_wavevectors": 4, "frequency_cm-1": 63, "speed_km_per_s": 5.6, "lifetime_ps": 5.8, "percent_of_heat": 4.3}, {"branch": 3, "at": "q = (1/5, 0, 0)", "equivalent_wavevectors": 2, "frequency_cm-1": 75, "speed_km_per_s": 9.2, "lifetime_ps": 3.1, "percent_of_heat": 3.6}, {"branch": 3, "at": "q = (1/5, 0, 1/9)", "equivalent_wavevectors": 4, "frequency_cm-1": 93, "speed_km_per_s": 8.2, "lifetime_ps": 2.2, "percent_of_heat": 3.4}, {"branch": 2, "at": "q = (1/5, 1/3, 1/9)", "equivalent_wavevectors": 8, "frequency_cm-1": 76, "speed_km_per_s": 4.7, "lifetime_ps": 2.9, "percent_of_heat": 3.1}, {"branch": 2, "at": "q = (1/5, 1/3, 0)", "equivalent_wavevectors": 4, "frequency_cm-1": 70, "speed_km_per_s": 5.6, "lifetime_ps": 2.7, "percent_of_heat": 2.5}, {"branch": 3, "at": "q = (0, 1/3, 1/9)", "equivalent_wavevectors": 4, "frequency_cm-1": 105, "speed_km_per_s": 7.7, "lifetime_ps": 1.4, "percent_of_heat": 2.4}, {"branch": 1, "at": "q = (0, 0, 1/9)", "equivalent_wavevectors": 2, "frequency_cm-1": 29, "speed_km_per_s": 4.0, "lifetime_ps": 12, "percent_of_heat": 2.3}], "heat_capacity_weighted_anharmonic_linewidth_percent_of_frequency": 5.1, "cubic_forces_at_classical_thermal_displacements_percent_of_harmonic": 20, "four_phonon_percent_of_heat_carrying_phonons_scattering": 14, "tunnelling_percent_of_conductivity": 40}, "structure": {"cell": {"a": 8.264, "b": 10.385, "c": 5.065}, "sites": [["Sc", "4a", 0, 0.1003, 0], ["Sc", "8b", 0.192, 0.3962, 0.0557], ["Al", "4a", 0, 0.3023, 0.585], ["O", "4a", 0, 0.2861, 0.2408], ["O", "4a", 0, 0.4574, 0.7288], ["O", "8b", 0.1595, 0.2305, 0.7631], ["O", "8b", 0.1618, 0.0227, 0.2779]], "relaxed_in": "r²SCAN", "starting_structure": "a calculated one from the Alexandria database"}, "ground_state": {"method": "r²SCAN", "program": "dft", "energy_above_hull_meV_per_atom": 73, "magnetic_order": "none"}, "notes_on_the_results": {"notes": ["The conductivity would be 11% higher without four-phonon scattering, and unchanged in the relaxation-time approximation.", "Our own correction for the longest sound waves, which phono3py's mesh samples poorly, gives 9% of the conductivity.", "The grains' walls are taken to scatter every phonon. The conductivity in grains includes 1.1 W/(m K) of tunnelling, which was calculated again with the walls' scattering added to the modes' widths. The values by axis within one grain include tunnelling.", "Tunnelling isn't calculated again for the mean values without four-phonon scattering and with one isotope of each element, but is held at 1.1 W/(m K).", "By the fitted force constants, the lowest optical mode at Γ is 130 cm⁻¹, with 55% of its kinetic energy on Sc (45% on Sc2), 30% on O (13% on O2) and 15% on Al; and the lowest mode of the waves that double the cell, at the zone-boundary point q = (1, 0, 0) ≡ (0, 1, 0), is 64 cm⁻¹, moving the atoms mostly along a, with 46% of its kinetic energy on O (17% on O2 and 15% on O3), 40% on Sc (38% on Sc2) and 15% on Al. A mode can be low because its atoms are heavy, so these shares needn't show which atom is held most loosely.", "At 600 K its phonons are strongly damped. Heat then also shifts their frequencies, which is left out, and can change the value by a third or more.", "A separate calculation of its harmonic spectrum, by frozen waves, found no imaginary mode at its own wavevectors.", "The remaining notes are on the crystal's structure and ground state.", "The crystal lies 73 meV per atom above another structure of this formula, one from Alexandria in space group R-3."]}, "run_times": {"this_property": ["Drawing of randomly displaced supercells: 2 s on 4 vCPUs (AMD EPYC).", "r²SCAN single point, 64 runs: from 7 s (60 atoms, 12 k-points) to 25 s (100 atoms, 9 k-points) on 16 vCPUs (AMD EPYC), summing to 14 min.", "r²SCAN single point, 10 runs: from 14 s (60 atoms, 4 k-points) to 19 s (80 atoms, 3 k-points) on 4 vCPUs (AMD EPYC), summing to 2.8 min.", "r²SCAN DFPT permittivity and Born charges with their ground state (20 atoms, 48 k-points, further k-points of its own for the field's response): 11 s on 16 vCPUs (AMD EPYC).", "phono3py and FourPhonon, phonon Boltzmann transport with three-phonon scattering and randomly sampled four-phonon processes, after a fit of force constants to given forces (20 atoms, 270 three-phonon q-points): 6.0 min on 16 vCPUs (AMD EPYC).", "Together these used 5.5 vCPU-hours."]}}